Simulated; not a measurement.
{"formula": "SrCo2B2", "space_group": "I4/mmm", "property": "optical response and colour of a metal", "method": {"name": "r²SCAN", "program": "dft", "known_error": "In our tests on 21 metals, its reflectance near 633 nm missed the measured one by 4 percentage points in the median, but by 19 to 28 in copper, TiN and AuAl₂, and in an earlier test by 38 in VN."}, "notes": ["The spectrum is that of independent particles, without local fields or spin–orbit coupling. The free electrons' damping isn't calculated, but taken as 0.1 eV. The transitions between bands are smeared by 0.1 eV, and their lifetimes, which would smooth peaks and dips, are left out.", "A reflectance is a flat surface's at normal incidence, and the colour is that of its mirror reflection in daylight. They and ε are means over polarisations. The film is free-standing and has that mean ε, and the sunlight is AM1.5G. The sphere is far smaller than the wavelength, and a value for a range is a mean over photon energy. The dip is the lowest clear local minimum from 390 to 750 nm, and its place is only rough.", "The lowest plasmon is taken as the first energy at which ε₁ rises through zero with an ε₂ under 2, or under 5 if that zero is sharp. The strongest peak of energy loss can lie far higher. Over 8 eV ε₁ often grazes zero, so the plasmon can be many eV wide, and another zero could have counted. Its energy hasn't been tested against measurement."], "structure": {"cell": {"a": 3.603, "c": 10.498}, "sites": [["Sr", "2a", 0, 0, 0], ["Co", "4d", 0, 0.5, 0.25], ["B", "4e", 0, 0, 0.3213]], "relaxed_in": "r²SCAN", "starting_structure": "a calculated one, made by putting other elements into a structure from the Materials Project or the Crystallography Open Database and relaxing it with the learned potential PET-OMat"}, "values": {"unscreened_plasma_energy_of_free_electrons_eV": 2.72, "least_unscreened_plasma_energy_over_polarisations_eV": 2.06, "polarisation_of_plasmon_and_onset": "across c", "lowest_plasmon_eV": 13.01, "interband_onset_eV": null, "reflectance_percent": {"450 nm": 30, "550 nm": 40, "633 nm": 44, "650 nm": 43}, "permittivity_at_633_nm": {"ε1": 3.4, "ε2": 14}, "dip_in_reflectance": {"wavelength_nm": 470, "reflectance_percent": 27}, "interband_ε2": {"0.5 eV": 28, "0.75 eV": 21, "1 eV": 18, "1.25 eV": 14, "1.5 eV": 11, "2 eV": 14, "3 eV": 9.4, "5 eV": 5.3}, "colour_CIELAB": {"L*": 69, "a*": 5, "b*": 12, "C*": 13}, "sunlight_absorbed_by_an_opaque_piece_percent": 58, "daylight_through_a_10_nm_film_percent": 43, "width_of_hyperbolic_range_eV": 0.0, "absorption_of_a_small_sphere_in_water_um2_per_um3": {"400 to 700 nm": 17, "700 to 1350 nm": 8.0}, "mean_interband_ε2_from_800_to_2500_nm": 17}, "ground_state": {"method": "r²SCAN", "program": "dft", "energy_above_hull_meV_per_atom": 0, "magnetic_order": "none"}, "notes_on_the_results": {"notes": ["The free electrons' plasma energy is 2.72 eV (3.0 across c and 2.1 along c). The plasmon is given for light polarised across c, where the crystal conducts best. That polarisation's ε₁ first rises through zero at 1.32 eV, but with an ε₂ of 16 that is too damped to count as a plasmon. The lowest zero that is sharp, or has little loss, is the plasmon at 13.01 eV.", "Up to 8 eV, the mean ε₂ of the transitions between bands has local peaks of 14 at 2.0 eV, 9.6 at 3.5 eV and 4.9 at 6.6 eV. For light polarised across c, the ε₂ of the transitions between bands is already over 1 at 0.3 eV, the lowest energy that is looked at, so no onset is given. A clear window, in which it stays under 1 just above the plasmon, is looked for only where the plasmon lies under 5 eV.", "At 633 nm, by axis, ε is 1.5 + 17i across c and 7.2 + 8.9i along c. Depending on the polarisation, it reflects 50% across c and 34% along c, a contrast of 15 points by the unrounded values.", "Between 0.5 and 5 eV, a small sphere of it in water absorbs with its most prominent peak at 2.40 eV, where its cross-section for each volume is 23 μm² per μm³ and ε is 0.19 + 8.1i for the polarisation that absorbs most. By 5 eV that cross-section has risen further, to 70. The sphere's plasmon needs ε₁ near −3.5 and a small ε₂.", "From 4.14 eV to 5.85 eV, ε₁ is negative for one polarisation and positive for another, and that is the widest of several such stretches. But to count as hyperbolic it has to be larger in size than ε₂ in both, and no such range is 0.05 eV wide. Within that stretch it comes nearest at 5.12 eV, where ε is −1.8 + 5.3i across c and 3.2 + 4.2i along c."]}, "run_times": {"this_property": ["r²SCAN single point with independent-particle optics (5 atoms, 864 k-points, 37 empty bands): 3.0 min on 4 vCPUs (AMD EPYC)."]}}